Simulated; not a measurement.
{"formula": "Eu2O2(SO4)", "space_group": "C2/c", "property": "magnetic moments under pressure", "method": {"name": "r²SCAN, from cells of slightly less and more volume with the shape and atoms relaxed, at 0 K", "program": "dft", "known_error": "In our tests of r²SCAN on three strongly magnetic metals, the net moment's fall with pressure was within 12% of the measured one in two of them, but three times too small in YFe₂, and in 29 crystals whose d ln m/d ln V was 1 or more, another meta-GGA found no magnetic order in half, and typically differed by a factor of two in the rest."}, "notes": ["The remaining notes are on the crystal's structure and ground state.", "r²SCAN can make the volume of a compound of divalent Eu 5% too small. It also binds trivalent Eu too weakly, by about 0.6 eV for each Eu atom beyond its usual error, in our test against measurement.", "r²SCAN can choose the wrong magnetic order in a metal."], "caution": "The crystal's structure or ground state is in some doubt; see the notes after the results.", "structure": {"cell": {"a": 13.846, "b": 4.181, "c": 8.109, "beta": 107.41}, "sites": [["Eu", "8f", 0.1682, 0.0098, 0.0835], ["S", "4e", 0, 0.4477, 0.25], ["O", "8f", 0.0008, 0.2378, 0.3984], ["O", "8f", 0.0921, 0.3543, 0.7955], ["O", "8f", 0.2459, 0.4813, 0.6229]], "relaxed_in": "r²SCAN", "starting_structure": "a measured one from the Crystallography Open Database"}, "values": {"log_moment_slope_with_log_volume": 0.16, "hydrostatic_bulk_modulus_GPa": 118}, "ground_state": {"method": "r²SCAN", "program": "dft", "energy_above_hull_meV_per_atom": 0, "magnetic_order": "ferromagnetic", "kind_of_order_is_decided_in_this_method": false}, "notes_on_the_results": {"notes": ["With 2% less and more volume (steps of 0.02 in ln V), and the shape and atoms relaxed, in the same magnetic order, the pressure changes by +2.49 and −2.24 GPa, which is a bulk modulus of 118 GPa. Each 1% of volume changes a by 0.36%, b by 0.29% and c by 0.36%, and the angles too.", "The integral of the spin density's size, which is 1.41 μB per atom, changes by −0.30% when squeezed and by +0.32% when stretched, so d ln m/d ln V is 0.16. The net moment doesn't change.", "The remaining notes are on the crystal's structure and ground state.", "Its Eu has a moment of about 6 μB, which marks it as trivalent, or nearly so. The real trivalent ion has no moment in its ground state, since its orbital moment, which is left out here, cancels its spin. r²SCAN also puts its one empty majority-spin 4f level at or just above the Fermi level, which closes any real gap or makes it far too narrow.", "The magnetic order is undecided, since the lowest states are too close to rank with confidence.", "r²SCAN puts europium's filled 4f states too high, which often closes a gap, and then makes its magnetic order unreliable. In that functional the crystal's electrons nearly fill whole bands, so the real one may well be a semiconductor."]}, "run_times": {"this_property": ["r²SCAN relaxation in a fixed cell, 7 runs (18 atoms, 432 k-points, spin-polarised): from 46 s (2 steps) to 1.8 min (5 steps) on 16 vCPUs (AMD EPYC), summing to 8.9 min."]}}